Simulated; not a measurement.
{"series": "Core levels after a step on α-cristobalite SiO₂(101) with 4.9 single silanols per nm²: H₂O replaces one Cl of grafted HfCl₄ after another", "what_changes": "the number of ligands already replaced", "about": "These values are gathered from the members' own records, and the series may have further members that aren't given here. A pair of members is compared in the methods that have both. The methods disagree on it if two put it in opposite orders, each by more than any stated margin, and it's otherwise too close to tell if one is within that margin. Signs are counted likewise. A percentage is null where the mean size is within the margin. Agreement between methods doesn't show that they're right.", "quantities": [{"quantity": "Hf 4f7/2 binding energy from the clean face's vacuum level, in eV", "methods_and_checks": ["Plane-wave PAW DFT in VASP 6.6.1, as the difference of total energies with and without a core hole, corrected on a surface for the hole's periodic images. Each functional takes the same structure, which r²SCAN+rVV10 in our DFT code relaxed, mostly from a learned potential's proposal. Each element's binding energies are tied to one measured line, so the functionals' agreement on their size shows little, and it's their changes between members that test them. The runs have a frozen core, and on our test molecules r²SCAN's 2p shifts of Al, Si, P and S were on average 6 to 7% larger than all-electron PySCF's, by up to 0.6 eV, and some metals' were off by as large a share or more. A small shift whose initial- and final-state parts nearly cancel can be off by a larger one. A member with unlike atoms of an element gives the sort that its note names. Unless the quantity names an element, that atom can be of another element from one member to the next, as the one that binds comes first. Outside metals each face has its own zero, its vacuum level, so a change of binding energy between faces includes that of their potentials, and spectra wouldn't show it as it stands. Members can differ in their site and coverage, and their own records have the known errors."], "members": [{"member": "0", "note": "4f7/2 of Hf in Cl2HHfO, bonded to O and 2 Cl, and to 2 O of the surface; its sort is unchecked against measurements", "r²SCAN": 23.31, "HSE06": 23.33, "PBEsol": 22.91}, {"member": "1", "note": "4f7/2 of Hf in ClH2HfO2, bonded to 2 O and Cl, and to 2 O of the surface; its sort is unchecked against measurements", "r²SCAN": 23.12, "HSE06": 23.13, "PBEsol": 22.75}, {"member": "2", "note": "4f7/2 of Hf in H3HfO3, bonded to 3 O, and to 2 O of the surface; its sort is unchecked against measurements", "r²SCAN": 22.87, "HSE06": 22.88, "PBEsol": 22.52}], "agreement": {"margin": 0.1, "all methods": {"on_each_member's_sign": {"agree": 3, "disagree": 0}, "on_each_pair's_order": {"agree": 3, "disagree": 0}}, "HSE06 against r²SCAN": {"on_each_member's_sign": {"agree": 3, "disagree": 0}, "on_each_pair's_order": {"agree": 3, "disagree": 0}, "mean_difference": 0.0133, "mean_absolute_difference_as_percent_of_the_mean_size": 0.1, "mean_absolute_difference_in_changes_between_members_as_percent_of_their_mean_size": 2.3}, "PBEsol against r²SCAN": {"on_each_member's_sign": {"agree": 3, "disagree": 0}, "on_each_pair's_order": {"agree": 3, "disagree": 0}, "mean_difference": -0.373, "mean_absolute_difference_as_percent_of_the_mean_size": 1.6, "mean_absolute_difference_in_changes_between_members_as_percent_of_their_mean_size": 11.4}}}, {"quantity": "Cl 2p3/2 binding energy from the clean face's vacuum level, in eV", "methods_and_checks": ["Plane-wave PAW DFT in VASP 6.6.1, as the difference of total energies with and without a core hole, corrected on a surface for the hole's periodic images. Each functional takes the same structure, which r²SCAN+rVV10 in our DFT code relaxed, mostly from a learned potential's proposal. Each element's binding energies are tied to one measured line, so the functionals' agreement on their size shows little, and it's their changes between members that test them. The runs have a frozen core, and on our test molecules r²SCAN's 2p shifts of Al, Si, P and S were on average 6 to 7% larger than all-electron PySCF's, by up to 0.6 eV, and some metals' were off by as large a share or more. A small shift whose initial- and final-state parts nearly cancel can be off by a larger one. A member with unlike atoms of an element gives the sort that its note names. Unless the quantity names an element, that atom can be of another element from one member to the next, as the one that binds comes first. Outside metals each face has its own zero, its vacuum level, so a change of binding energy between faces includes that of their potentials, and spectra wouldn't show it as it stands. Members can differ in their site and coverage, and their own records have the known errors."], "members": [{"member": "0", "note": "2p3/2 of Cl in Cl2HHfO, bonded to Hf; its sort is unchecked against measurements", "r²SCAN": 204.92, "HSE06": 204.95, "PBEsol": 204.95}, {"member": "1", "note": "2p3/2 of Cl in ClH2HfO2, bonded to Hf; its sort is unchecked against measurements", "r²SCAN": 204.93, "HSE06": 204.95, "PBEsol": 204.95}], "agreement": {"margin": 0.1, "all methods": {"on_each_member's_sign": {"agree": 2, "disagree": 0}, "on_each_pair's_order": {"agree": 0, "disagree": 0, "too_close_to_tell": 1}}, "HSE06 against r²SCAN": {"on_each_member's_sign": {"agree": 2, "disagree": 0}, "on_each_pair's_order": {"agree": 0, "disagree": 0, "too_close_to_tell": 1}, "mean_difference": 0.025, "mean_absolute_difference_as_percent_of_the_mean_size": 0.0, "mean_absolute_difference_in_changes_between_members_as_percent_of_their_mean_size": null}, "PBEsol against r²SCAN": {"on_each_member's_sign": {"agree": 2, "disagree": 0}, "on_each_pair's_order": {"agree": 0, "disagree": 0, "too_close_to_tell": 1}, "mean_difference": 0.025, "mean_absolute_difference_as_percent_of_the_mean_size": 0.0, "mean_absolute_difference_in_changes_between_members_as_percent_of_their_mean_size": null}}}, {"quantity": "O 1s binding energy from the clean face's vacuum level, in eV", "methods_and_checks": ["Plane-wave PAW DFT in VASP 6.6.1, as the difference of total energies with and without a core hole, corrected on a surface for the hole's periodic images. Each functional takes the same structure, which r²SCAN+rVV10 in our DFT code relaxed, mostly from a learned potential's proposal. Each element's binding energies are tied to one measured line, so the functionals' agreement on their size shows little, and it's their changes between members that test them. The runs have a frozen core, and on our test molecules r²SCAN's 2p shifts of Al, Si, P and S were on average 6 to 7% larger than all-electron PySCF's, by up to 0.6 eV, and some metals' were off by as large a share or more. A small shift whose initial- and final-state parts nearly cancel can be off by a larger one. A member with unlike atoms of an element gives the sort that its note names. Unless the quantity names an element, that atom can be of another element from one member to the next, as the one that binds comes first. Outside metals each face has its own zero, its vacuum level, so a change of binding energy between faces includes that of their potentials, and spectra wouldn't show it as it stands. Members can differ in their site and coverage, and their own records have the known errors."], "members": [{"member": "0", "note": "1s of O in Cl2HHfO, bonded to H and Hf; its sort is unchecked against measurements", "r²SCAN": 538.05, "HSE06": 538.04, "PBEsol": 538.07}, {"member": "1", "note": "1s of O in ClH2HfO2, bonded to H and Hf; its sort is unchecked against measurements", "r²SCAN": 537.93, "HSE06": 537.91, "PBEsol": 537.97}, {"member": "2", "note": "1s of O in H3HfO3, bonded to H and Hf; its sort is unchecked against measurements", "r²SCAN": 537.72, "HSE06": 537.71, "PBEsol": 537.76}], "agreement": {"margin": 0.1, "all methods": {"on_each_member's_sign": {"agree": 3, "disagree": 0}, "on_each_pair's_order": {"agree": 2, "disagree": 0, "too_close_to_tell": 1}}, "HSE06 against r²SCAN": {"on_each_member's_sign": {"agree": 3, "disagree": 0}, "on_each_pair's_order": {"agree": 3, "disagree": 0}, "mean_difference": -0.0133, "mean_absolute_difference_as_percent_of_the_mean_size": 0.0, "mean_absolute_difference_in_changes_between_members_as_percent_of_their_mean_size": 3.0}, "PBEsol against r²SCAN": {"on_each_member's_sign": {"agree": 3, "disagree": 0}, "on_each_pair's_order": {"agree": 2, "disagree": 0, "too_close_to_tell": 1}, "mean_difference": 0.0333, "mean_absolute_difference_as_percent_of_the_mean_size": 0.0, "mean_absolute_difference_in_changes_between_members_as_percent_of_their_mean_size": 6.1}}}, {"quantity": "shift from the substrate's own line, of a surface atom that the species has changed, in eV", "methods_and_checks": ["Plane-wave PAW DFT in VASP 6.6.1, as the difference of total energies with and without a core hole, corrected on a surface for the hole's periodic images. Each functional takes the same structure, which r²SCAN+rVV10 in our DFT code relaxed, mostly from a learned potential's proposal. Each element's binding energies are tied to one measured line, so the functionals' agreement on their size shows little, and it's their changes between members that test them. The runs have a frozen core, and on our test molecules r²SCAN's 2p shifts of Al, Si, P and S were on average 6 to 7% larger than all-electron PySCF's, by up to 0.6 eV, and some metals' were off by as large a share or more. A small shift whose initial- and final-state parts nearly cancel can be off by a larger one. A member with unlike atoms of an element gives the sort that its note names. Unless the quantity names an element, that atom can be of another element from one member to the next, as the one that binds comes first. Outside metals each face has its own zero, its vacuum level, so a change of binding energy between faces includes that of their potentials, and spectra wouldn't show it as it stands. Members can differ in their site and coverage, and their own records have the known errors."], "members": [{"member": "0", "note": "1s of surface O bonded to Si, and to Hf of the species; its sort is unchecked against measurements", "r²SCAN": -0.55, "HSE06": -0.54, "PBEsol": -0.5}, {"member": "1", "note": "1s of surface O bonded to Si, and to Hf of the species; its sort is unchecked against measurements", "r²SCAN": -0.67, "HSE06": -0.67, "PBEsol": -0.61}, {"member": "2", "note": "1s of surface O bonded to Si, and to Hf of the species; its sort is unchecked against measurements", "r²SCAN": -0.79, "HSE06": -0.78, "PBEsol": -0.73}], "agreement": {"margin": 0.1, "all methods": {"on_each_member's_sign": {"agree": 3, "disagree": 0}, "on_each_pair's_order": {"agree": 3, "disagree": 0}}, "HSE06 against r²SCAN": {"on_each_member's_sign": {"agree": 3, "disagree": 0}, "on_each_pair's_order": {"agree": 3, "disagree": 0}, "mean_difference": 0.00667, "mean_absolute_difference_as_percent_of_the_mean_size": 1.0, "mean_absolute_difference_in_changes_between_members_as_percent_of_their_mean_size": 4.2}, "PBEsol against r²SCAN": {"on_each_member's_sign": {"agree": 3, "disagree": 0}, "on_each_pair's_order": {"agree": 3, "disagree": 0}, "mean_difference": 0.0567, "mean_absolute_difference_as_percent_of_the_mean_size": 8.5, "mean_absolute_difference_in_changes_between_members_as_percent_of_their_mean_size": 4.2}}}]}